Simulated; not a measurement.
{"formula": "SrY2PtO5", "space_group": "P4/mbm", "property": "spin–orbit splittings at the band edges", "method": {"name": "r²SCAN with spin–orbit coupling", "program": "dft", "known_error": "In our tests on 11 semiconductors with no atom heavier than tellurium, r²SCAN's split-off energies were typically 5% under the measured ones (in Carrier and Wei, arXiv:cond-mat/0403409), while its gaps are usually too narrow, and its spin splittings have had only one test against measurement (Sakano et al., arXiv:1205.3005)."}, "notes": ["The bands, and so the gap, were made self-consistent with spin–orbit coupling, with no atom moved.", "The crystal has an inversion, which with time reversal keeps every level twofold, so no band's spins are split.", "The remaining notes are on the crystal's structure and ground state.", "In our tests on compounds of Rh, Ir, Pd, Pt or Au with oxygen or a halogen, the gap in r²SCAN was typically 30 to 50% narrower than HSE06's, which may itself be too wide.", "With spin–orbit coupling a gap in r²SCAN is usually too narrow, so it needn't be nearer the real one than the gap without."], "structure": {"cell": {"a": 6.474, "c": 5.832}, "sites": [["Sr", "2a", 0, 0, 0], ["Y", "4h", 0.1736, 0.6736, 0.5], ["Pt", "2d", 0, 0.5, 0], ["O", "2b", 0, 0, 0.5], ["O", "8k", 0.357, 0.857, 0.2576]], "relaxed_in": "r²SCAN", "starting_structure": "a calculated one from the Alexandria database"}, "values": {"r²SCAN_gap_without_the_coupling_eV": 3.2, "r²SCAN_gap_with_the_coupling_eV": 3.07, "valence_top_at": "Z", "conduction_bottom_at": "M", "valence_spin_splitting_meV": 0, "valence_spin_splitting_coefficient_α_eV_Å": 0, "conduction_spin_splitting_meV": 0, "conduction_spin_splitting_coefficient_α_eV_Å": 0}, "ground_state": {"method": "r²SCAN", "program": "dft", "energy_above_hull_meV_per_atom": 52, "magnetic_order": "none"}, "notes_on_the_results": {"notes": ["Without the coupling, the valence edge at Z has three levels within 53 meV. With it, the second pair of levels there lies 6.9 meV lower than the first, and the third 253 meV lower. The closest fit to one threefold level has a split-off energy of 247 meV. That doesn't count as a value, since without the coupling another level lies only 38 meV beyond them, and may be among those pairs.", "Without the coupling, the conduction edge isn't a threefold level that lies clear of the other bands, so it gets no split-off energy."]}, "run_times": {"this_property": ["r²SCAN+SOC single point with band energies (18 atoms, 36 k-points, with a search for the band edges over many further k-points): 12 s on 16 vCPUs (AMD EPYC)."]}}